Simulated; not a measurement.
{"formula": "AlRuIrO6", "space_group": "P-31c", "property": "Mössbauer parameters", "of": {"nucleus": "99Ru"}, "method": {"name": "r²SCAN", "program": "dft", "known_error": "In our tests its isomer shifts missed 11 measured ones by 0.06 mm/s on average, of a range of 1.9."}, "notes": ["The parameters are for atoms at rest. Velocities are for the γ ray of 89.4 keV. The coupling is eQVzz, for the excited level's tabulated quadrupole moment Q of +231 mb (Stone, IAEA, INDC(NDS)-0833, 2021).", "The hyperfine field rests on the calculated magnetic order, leaves out its orbital and dipolar parts, which can be as large, and isn't given as a value. In our tests on two oxides, with parallel spins, it was 0.9 and 2.9 times the measured one.", "The isomer shift is against Ru metal, from the density at the nucleus by a straight line that is fitted to the measured shifts of 11 sites. Four of those are complex ions, which we calculated in salts of our own choice. We haven't compared this nucleus's calculated couplings with measured ones.", "Spin–orbit coupling is left out, which can move the gradients at and beside Ir. In our tests it moved some heavy elements' by next to nothing, and Bi's in Bi₂Se₃ by over half.", "The gradients are those of the magnetic state, whose order, uneven filling of the orbitals or slight distortion can give a site a gradient or an asymmetry that the structure's symmetry forbids.", "The gradient at Ru depends on how its open d shell is filled, which spin–orbit coupling, left out here, can change. In our tests on four salts of Fe with nearly degenerate d orbitals, the splittings were mostly 1.6 to 3 times too large.", "The remaining notes are on the crystal's structure and ground state.", "Without a U, r²SCAN can turn an insulating oxide or halide with moments into a metal.", "The magnetic orders were compared without spin–orbit coupling, which is strong on Ru, and can change which is lowest.", "r²SCAN can give a metal moments that are too large, or that the real one lacks, and can choose the wrong order."], "values": {"sites": {"Ru": {"isomer_shift_mm_per_s": -0.17, "quadrupole_coupling_mm_per_s": 0.25, "Vzz_1e21_V_per_m2": 3.2, "asymmetry": 0, "Vzz_axis": "along c", "contact_hyperfine_field_T": null}}}, "structure": {"cell": {"a": 4.919, "c": 8.394}, "sites": [["Al", "2c", "1/3", "2/3", 0.25], ["Ru", "2b", 0, 0, 0], ["Ir", "2d", "2/3", "1/3", 0.25], ["O", "12i", 0.0138, 0.3434, 0.1278]], "relaxed_in": "r²SCAN", "starting_structure": "a calculated one from the Alexandria database"}, "ground_state": {"method": "r²SCAN", "program": "dft", "energy_above_hull_meV_per_atom": 82, "magnetic_order": "ferromagnetic"}, "notes_on_the_results": {"notes": ["At Ru the calculation gives a contact hyperfine field of −33.5 T, counted as positive along the crystal's net spin moment.", "By Löwdin's projections, Ru's d orbitals hold 6.08 electrons, and dxy + dx²−y² − (dxz + dyz)/2 − dz² is 0.00, with z along the axis of Vzz. These counts move charge from anions to cations, so they compare only between sites with like neighbours, and to about 0.03 electron. A positive imbalance makes Vzz more positive, but uneven p orbitals, which aren't counted, often outweigh it."]}, "run_times": {"this_property": ["r²SCAN single point with electric field gradients, 2 runs (18 atoms, spin-polarised): 28 s (600 k-points) and 36 s (1,296 k-points) on 16 vCPUs (AMD EPYC).", "r²SCAN single point (18 atoms, 600 k-points, spin-polarised): 23 s on 16 vCPUs (AMD EPYC).", "Together these used 23 vCPU-minutes."]}}